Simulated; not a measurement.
{"formula": "Ca2MnO3", "space_group": "P-3m1", "property": "infrared spectrum", "method": {"name": "r²SCAN+U (U = 1.7 eV on Mn), from the harmonic vibrations at Γ and the Born charges, with those charges from Berry phases, and with the electronic permittivity in HSE06", "program": "dft", "known_error": "In our tests of r²SCAN on 200 measured infrared and Raman lines of 41 crystals, half of the frequencies were within 1.6% and nine in ten within 7%, soft ones worst, but no intensity was compared with a measurement; none of those tests was on a magnet."}, "notes": ["By symmetry, the optical modes are 2A1g + 2Eg, seen in Raman spectra alone; and 3A2u + 3Eu, seen in infrared spectra alone.", "Only a few kinds of bond are examined in naming a mode's motion, so it may also stretch others.", "The magnetic order has less symmetry than the atoms, and the modes are averaged over its domains, so any splitting that it causes is left out.", "The lines are at their harmonic, transverse frequencies. Stability away from Γ wasn't calculated. Intensities are areas, averaged over directions and for a mole of the formula as it's written. A relative one has the largest as 100, and is null where symmetry forbids the line. Brackets give the direction of the field that is absorbed. Only the main shares of the kinetic energy are given.", "The remaining notes are on the crystal's structure and ground state.", "In our tests on oxides of divalent Mn or Ni, the gap in r²SCAN with a U was mostly too narrow, by up to 1.8 eV.", "r²SCAN+U can choose the wrong magnetic order, or give one to a crystal that really has none."], "caution": "Some of these results are doubtful; see the notes after them.", "values": {"infrared_active_lines": 6, "strongest_line_cm-1": 276, "its_intensity_km_per_mol": 1957, "total_intensity_km_per_mol": 4159, "highest_polar_longitudinal_frequency_cm-1": 583, "lines": [{"frequency_cm-1": 115, "symmetry": "Eu (⊥ c)", "relative_intensity": 8, "raman_active": false, "kinetic_energy": "Mn 69%, Ca 24%", "motion": "stretches Mn–O"}, {"frequency_cm-1": 155, "symmetry": "Eg", "relative_intensity": null, "raman_active": true, "kinetic_energy": "Ca 82%, O 18%"}, {"frequency_cm-1": 253, "symmetry": "A2u (∥ c)", "relative_intensity": 20, "raman_active": false, "kinetic_energy": "Mn 61%, O 35%", "motion": "stretches Mn–O"}, {"frequency_cm-1": 276, "symmetry": "Eu (⊥ c)", "relative_intensity": 100, "raman_active": false, "kinetic_energy": "O 78%, Ca 21%", "motion": "stretches Ca–O and Mn–O"}, {"frequency_cm-1": 291, "symmetry": "A2u (∥ c)", "relative_intensity": 48, "raman_active": false, "kinetic_energy": "O 51%, Ca 46%", "motion": "stretches Ca–O"}, {"frequency_cm-1": 296, "symmetry": "Eg", "relative_intensity": null, "raman_active": true, "kinetic_energy": "O 82%, Ca 18%", "motion": "stretches Ca–O and Mn–O"}, {"frequency_cm-1": 305, "symmetry": "A1g", "relative_intensity": null, "raman_active": true, "kinetic_energy": "Ca 76%, O 24%"}, {"frequency_cm-1": 316, "symmetry": "Eu (⊥ c)", "relative_intensity": 35, "raman_active": false, "kinetic_energy": "O 88%", "motion": "stretches Ca–O"}, {"frequency_cm-1": 511, "symmetry": "A2u (∥ c)", "relative_intensity": 2, "raman_active": false, "kinetic_energy": "O 89%", "motion": "stretches Ca–O"}, {"frequency_cm-1": 524, "symmetry": "A1g", "relative_intensity": null, "raman_active": true, "kinetic_energy": "O 76%, Ca 24%", "motion": "stretches Ca–O"}]}, "structure": {"cell": {"a": 3.316, "c": 8.039}, "sites": [["Ca", "2d", "1/3", "2/3", 0.3256], ["Mn", "1a", 0, 0, 0], ["O", "1b", 0, 0, 0.5], ["O", "2d", "1/3", "2/3", 0.8456]], "relaxed_in": "r²SCAN+U (U = 1.7 eV on Mn)", "starting_structure": "a calculated one from the Open Quantum Materials Database"}, "ground_state": {"method": "r²SCAN+U", "program": "dft", "energy_above_hull_meV_per_atom": 20, "magnetic_order": "antiferromagnetic"}, "notes_on_the_results": {"notes": ["Those differ slightly, which adds to the error of any difference between the runs, and can by itself fail a check.", "The field's k-mesh was a little too coarse. So HSE06's response is corrected by half of the change that PBEsol+U shows from that mesh to a converged one, since HSE06's electronic permittivity changed by about that share in our tests. Uncorrected, the mean electronic permittivity is 3.64. In our tests HSE06's electronic permittivity was 5% below the measured one in MnO, and 7 to 25% below PBEsol+U's in four oxides.", "The Born charges, as means over directions and each element's atoms, are 2.39 for Ca, 2.28 for Mn and −2.35 for O.", "The remaining notes are on the crystal's structure and ground state.", "In its magnetic order, a distortion shifts atoms by up to 0.02 Å, which is averaged out in the structure that is given."]}, "run_times": {"this_property": ["r²SCAN+U finite-difference Γ-point phonons with their ground state (24 atoms, 36 k-points, spin-polarised): 2.7 min on 16 vCPUs (AMD EPYC).", "r²SCAN+U single point with Berry-phase polarisation, 19 runs (24 atoms, 48 k-points, spin-polarised): 7 to 50 s each on 16 vCPUs, summing to 7.1 min.", "HSE06 single point (24 atoms, 8 k-points, spin-polarised): 29 s on 16 vCPUs (AMD EPYC).", "HSE06 DFPT permittivity and Born charges with their ground state (24 atoms, 8 k-points, spin-polarised): 27 min on 16 vCPUs (Intel Xeon).", "PBEsol+U single point (24 atoms, 36 k-points, spin-polarised): 13 s on 4 vCPUs (AMD EPYC).", "PBEsol+U single point (24 atoms, 140 k-points, spin-polarised): 13 s on 16 vCPUs (AMD EPYC).", "PBEsol+U single point with band energies, 2 runs (24 atoms, 140 k-points, spin-polarised): 21 s (bands at 31 k-points) and 94 s (bands at 94 k-points) on 16 vCPUs.", "PBEsol+U DFPT permittivity and Born charges with their ground state (24 atoms, 8 k-points, spin-polarised): 50 s on 16 vCPUs (AMD EPYC).", "PBEsol+U DFPT permittivity and Born charges with their ground state (24 atoms, 36 k-points, further k-points of its own for the field's response, spin-polarised): 43 s on 16 vCPUs (AMD EPYC).", "Together these used 11 vCPU-hours."]}}